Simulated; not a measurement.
{"material": "HfO2 with Ti on 6.25% of the cation sites, as a (111) film at +2% biaxial strain", "wanted": "its permittivity, stiffness and piezoelectric constants", "series": ["Fluorite oxides with 2 Ti on cation sites, in a cell of 32 formula units, as a (111) film at +2% strain: the host changes", "HfO2 with 2 X on cation sites, in a cell of 32 formula units, as a (111) film at +2% strain: the element X changes", "HfO2 with 2 Ti on cation sites, in a cell of 32 formula units, as a (111) film: the strain changes", "HfO2 with n Ti on cation sites, in a cell of 32 formula units, as a (111) film at +2% strain: the number n changes"], "method": "Plane-wave PAW DFT in our DFT code, at 0 K, in a neutral periodic cell of 32 formula units, Hf30Ti2O64, with a smooth cutoff centred at 570 eV (510 in HSE06). Structures were searched with the learned potential PET-MAD, and relaxed on the forces of r²SCAN+rVV10. The cations are in one fixed quasi-random arrangement. The search for the tetragonal phase leans against forms in which Hf and Zr lose their eighth bond, so such a form can lie lower. The film is a bulk cell with no surfaces, whose plane is held at this strain from the same composition's stress-free polar phase (positive is tensile). It can stretch and shear out of that plane. The other phases are clamped to that plane, each in the lowest of the orientations that fit it best. One that wasn't found may last in an orientation that fits less well. Values in r²SCAN, PBEsol and LDA are each relaxed again in that functional, on its own lattice. Gaps are between the last filled and the first empty level on four k-points that include Γ, after a search for lower electronic states, and HSE06's are on the r²SCAN+rVV10 structures. Optical permittivities and Born charges are by perturbation theory, on k-points that our DFT code refines. The ions' harmonic response, the stiffness and the Berry phases are by finite differences on the k-point (¼, ¼, ¼).", "definitions": "Permittivities are relative and at fixed strain, stiffnesses are at fixed field, and piezoelectric constants are the proper ones. All are those of one domain, with no part from moving walls, hopping defects or a change of phase. Axes 1, 2 and 3 are x, y and z, which lie along or near each cell's a, b and c. In the polar phase a is the long axis, and c points along the polarisation as counted from the fluorite structure. The tetragonal phase has a cell like the fluorite's, and its fourfold axis is that of its largest shift, which is usually a. d33f is along the normal of the film, with the plane across it clamped. A mean is a third of the trace. Stiffnesses are the slopes of the stress in the strained state, and C13 is that of σ3. The effective polar frequency is that at which one vibration with all the Born charges' strength would give the ions' part of the permittivity. The shifts are means along axis 3, for a field or a strain along it, and linearity is tested only there. Coordinations are Hoppe's effective ones.", "known_errors": ["Mean errors of r²SCAN+rVV10 against measurements at room temperature, with marks that were set beforehand: monoclinic and polar fluorites' static permittivity, 17% on 4 values (mark 25%); bulk yttria-stabilised zirconia's static permittivity, 21% on 4 values (mark 20%) and 44% on 1 change with doping, which misses; doped tetragonal and cubic films' static permittivity, 41% on 6 values (mark 25%), which misses; yttria-stabilised zirconia's optical permittivity, 9% on 1 value (mark 10%).", "For HfO2 and its alloys alone, the sizes were off by these amounts: static permittivity −31 to +145% (8 values).", "For ZrO2 and its alloys alone, the sizes were off by these amounts: static permittivity −11 to +27% (6 values); optical permittivity +9% (1 value).", "Laboratories differ by up to about half on these permittivities. Stiffnesses, piezoelectric constants, strained films and uncompensated vacancies weren't checked against measurements.", "Against denser k-meshes, in one or two doped cells, the semilocal permittivities, stiffnesses and e33 moved by 0.2% at most, and the shears' e by under 2%, but the one k-point splits tetragonal HfO2's two equal principal values by up to 6%.", "In 16 polar cells VASP, along our DFT code's patterns of shifts, differed on average by 2.9% in the ions' part of ε33, 3.7% in e33 and 0.6% in C33.", "In 3 doped hafnias, the standard deviation between two or three quasi-random arrangements was 0 to 2% in the monoclinic phase's mean static permittivity, 1 to 5% in the polar one's, 18 to 39% in the tetragonal one's and 7 to 43% in e33.", "In 5 doped zirconias, the standard deviation between two or three quasi-random arrangements was 0 to 1% in the monoclinic phase's mean static permittivity, 1 to 10% in the polar one's, 2 to 7% in the tetragonal one's and 3 to 32% in e33."], "doubts": ["Some of these results are doubtful; see the notes after them."], "phases": {"polar orthorhombic (Pca2₁)": {"mean_static_permittivity": {"r²SCAN+rVV10": 25.7, "r²SCAN": 26.9, "PBEsol": 27.6, "LDA": 25.8}, "static_permittivity_normal_to_the_film": {"r²SCAN+rVV10": 23.8, "r²SCAN": 25.0, "PBEsol": 25.3, "LDA": 23.6}, "static_permittivity_11_22_33": {"r²SCAN+rVV10": [21.4, 27.9, 27.8], "r²SCAN": [21.6, 29.4, 29.7], "PBEsol": [23.3, 30.3, 29.1], "LDA": [22.0, 28.7, 26.9]}, "mean_optical_permittivity": {"r²SCAN+rVV10": 4.83, "r²SCAN": 4.79, "PBEsol": 5.25, "LDA": 5.29}, "e33_C_per_m2": {"r²SCAN+rVV10": -1.91, "r²SCAN": -2.04, "PBEsol": -1.81, "LDA": -1.85}, "e31_C_per_m2": {"r²SCAN+rVV10": -3.57, "r²SCAN": -4.27, "PBEsol": -3.44, "LDA": -2.91}, "e32_C_per_m2": {"r²SCAN+rVV10": -2.19, "r²SCAN": -2.28, "PBEsol": -2.14, "LDA": -2.08}, "e15_C_per_m2": {"r²SCAN+rVV10": -0.68, "r²SCAN": -0.83, "PBEsol": -0.69, "LDA": -0.51}, "e24_C_per_m2": {"r²SCAN+rVV10": 0.53, "r²SCAN": 0.48, "PBEsol": 0.58, "LDA": 0.64}, "d33f_pm_per_V": {"r²SCAN+rVV10": -1.25, "r²SCAN": -1.88, "PBEsol": -0.95, "LDA": -0.22}, "C11_C22_C33_GPa": {"r²SCAN+rVV10": [251, 377, 380], "r²SCAN": [192, 372, 373], "PBEsol": [245, 359, 362], "LDA": [309, 382, 382]}, "C23_C13_C12_GPa": {"r²SCAN+rVV10": [107, 53, 80], "r²SCAN": [105, 32, 63], "PBEsol": [104, 57, 80], "LDA": [113, 80, 105]}, "C44_C55_C66_GPa": {"r²SCAN+rVV10": [88, 61, 115], "r²SCAN": [86, 47, 105], "PBEsol": [81, 55, 107], "LDA": [86, 70, 122]}, "gap_eV": {"r²SCAN+rVV10": 3.37, "r²SCAN": 3.42, "PBEsol": 2.98, "LDA": 2.98, "HSE06": 4.66}, "lattice_constants_A": {"r²SCAN+rVV10": [5.285, 5.036, 5.058], "r²SCAN": [5.311, 5.047, 5.073], "PBEsol": [5.28, 5.036, 5.055], "LDA": [5.224, 4.996, 5.01]}, "what_explains_them_in_r²SCAN+rVV10": {"angles_deg": [91.5, 91.3, 91.2], "volume_per_cation_site_A3": 33.63, "density_g_per_cm3": 9.991, "by_element": {"Ti": {"coordination": 5.5, "bond_A": 1.99, "bader_charge_e": 2.36, "mean_born_charge_e": 5.25, "shift_against_O_pm_per_MV_per_cm": 1.34, "shift_against_O_pm_per_percent_of_strain": -2.17}, "Hf": {"coordination": 6.6, "bond_A": 2.135, "bader_charge_e": 2.73, "mean_born_charge_e": 5.23, "shift_against_O_pm_per_MV_per_cm": 0.9, "shift_against_O_pm_per_percent_of_strain": -1.23}, "O": {"coordination": 3.3, "bond_A": 2.124, "bader_charge_e": -1.36, "mean_born_charge_e": -2.61}}, "mean_stress_in_the_plane_GPa": 5.9, "anions'_mean_polar_shift_A": 0.249, "effective_polar_frequency_per_cm": 278, "ions'_part_of_the_permittivity_33": {"linear": 23.0, "between fields of ±1 MV/cm": 23.0}, "with_the_ions_clamped": {"e33_C_per_m2": 0.61, "C33_GPa": 442}, "ions'_part_of_e33_C_per_m2": {"linear": -2.51, "between strains of ±0.5%": -2.52}}}, "tetragonal (P4₂/nmc)": {"orientation": "It has its fourfold axis at about 55° to the film's normal.", "mean_static_permittivity": {"r²SCAN+rVV10": 40.3, "r²SCAN": 42.8, "PBEsol": 41.8, "LDA": 43.6}, "static_permittivity_normal_to_the_film": {"r²SCAN+rVV10": 35.3, "r²SCAN": 40.5, "PBEsol": 36.6, "LDA": 32.3}, "static_permittivity's_principal_values": {"r²SCAN+rVV10": [18.4, 35.6, 66.7], "r²SCAN": [18.6, 36.8, 73.1], "PBEsol": [19.8, 36.7, 68.9], "LDA": [19.5, 33.8, 77.6]}, "mean_optical_permittivity": {"r²SCAN+rVV10": 4.81, "r²SCAN": 4.78, "PBEsol": 5.23, "LDA": 5.26}, "gap_eV": {"r²SCAN+rVV10": 3.67, "r²SCAN": 3.66, "PBEsol": 3.24, "LDA": 3.26, "HSE06": 4.98}, "lattice_constants_A": {"r²SCAN+rVV10": [5.069, 5.059, 5.195], "r²SCAN": [5.08, 5.073, 5.216], "PBEsol": [5.067, 5.058, 5.188], "LDA": [5.027, 5.016, 5.132]}, "share_of_Hf_and_Zr_with_eight_bonds_of_those_that_vacancies_allow": {"r²SCAN+rVV10": 0.4, "r²SCAN": 0.33, "PBEsol": 0.4, "LDA": 0.47}, "what_explains_them_in_r²SCAN+rVV10": {"angles_deg": [89.7, 92.2, 93.4], "volume_per_cation_site_A3": 33.22, "density_g_per_cm3": 10.113, "by_element": {"Ti": {"coordination": 5.1, "bond_A": 1.938, "bader_charge_e": 2.35, "mean_born_charge_e": 5.17, "shift_against_O_pm_per_MV_per_cm": 0.49}, "Hf": {"coordination": 6.5, "bond_A": 2.129, "bader_charge_e": 2.73, "mean_born_charge_e": 5.23, "shift_against_O_pm_per_MV_per_cm": 0.54}, "O": {"coordination": 3.2, "bond_A": 2.114, "bader_charge_e": -1.36, "mean_born_charge_e": -2.62}}, "mean_stress_in_the_plane_GPa": 1.6, "anions'_mean_tetragonal_shift_along_a_b_c_A": [0.0, 0.04, 0.32], "effective_polar_frequency_per_cm": 214, "ions'_part_of_the_permittivity_33": {"linear": 13.9, "between fields of ±1 MV/cm": 13.9}}}, "monoclinic (P2₁/c)": {"orientation": "It has its long axis (when stress-free) at about 55° to the film's normal, its twofold axis at about 55° to the film's normal and the normal within its obtuse angle.", "mean_static_permittivity": {"r²SCAN+rVV10": 19.7, "r²SCAN": 20.2, "PBEsol": 20.7, "LDA": 19.7}, "static_permittivity_normal_to_the_film": {"r²SCAN+rVV10": 20.8, "r²SCAN": 21.3, "PBEsol": 21.7, "LDA": 20.6}, "static_permittivity's_principal_values": {"r²SCAN+rVV10": [15.9, 21.2, 22.1], "r²SCAN": [15.9, 21.8, 22.7], "PBEsol": [16.4, 22.4, 23.3], "LDA": [15.9, 21.2, 22.0]}, "mean_optical_permittivity": {"r²SCAN+rVV10": 4.85, "r²SCAN": 4.82, "PBEsol": 5.27, "LDA": 5.3}, "gap_eV": {"r²SCAN+rVV10": 3.57, "r²SCAN": 3.55, "PBEsol": 3.19, "LDA": 3.21, "HSE06": 4.86}, "lattice_constants_A": {"r²SCAN+rVV10": [5.085, 5.281, 4.915], "r²SCAN": [5.108, 5.291, 4.93], "PBEsol": [5.083, 5.284, 4.91], "LDA": [5.031, 5.245, 4.866]}, "what_explains_them_in_r²SCAN+rVV10": {"angles_deg": [90.3, 95.4, 90.7], "volume_per_cation_site_A3": 32.85, "density_g_per_cm3": 10.227, "by_element": {"Ti": {"coordination": 6.1, "bond_A": 2.024, "bader_charge_e": 2.35, "mean_born_charge_e": 5.11, "shift_against_O_pm_per_MV_per_cm": 0.87}, "Hf": {"coordination": 6.7, "bond_A": 2.122, "bader_charge_e": 2.72, "mean_born_charge_e": 5.19, "shift_against_O_pm_per_MV_per_cm": 0.54}, "O": {"coordination": 3.4, "bond_A": 2.112, "bader_charge_e": -1.35, "mean_born_charge_e": -2.59}}, "mean_stress_in_the_plane_GPa": -2.5, "effective_polar_frequency_per_cm": 333, "ions'_part_of_the_permittivity_33": {"linear": 16.2, "between fields of ±1 MV/cm": 16.2}}}}, "changes": {"from": "HfO2 with Ti on 6.25% of the cation sites, as a (111) film at 0% biaxial strain", "the polar phase's static permittivity normal to the film": {"r²SCAN+rVV10": 1.0, "r²SCAN": 1.3, "PBEsol": 1.1, "LDA": 0.8, "methods_agree_on_the_sign": "yes"}, "the polar phase's e33, in C/m²": {"r²SCAN+rVV10": -0.32, "r²SCAN": -0.4, "PBEsol": -0.3, "LDA": -0.31, "methods_agree_on_the_sign": "yes"}, "the polar phase's d33 with its plane clamped, in pm/V": {"r²SCAN+rVV10": 0.19, "r²SCAN": 0.04, "PBEsol": 0.32, "LDA": 0.72, "methods_agree_on_the_sign": "too close to tell"}, "the tetragonal phase's static permittivity normal to the film, with its fourfold axis at about 55° to the film's normal": {"r²SCAN+rVV10": -6.2, "r²SCAN": -0.6, "PBEsol": -6.2, "LDA": -8.2, "methods_agree_on_the_sign": "yes", "note": "In at least one method the other case's tetragonal cell is far from its pure phase."}}, "r²SCAN+rVV10_structure_of_the_polar_phase": {"cell_A": [[10.568, -0.127, -0.145], [-0.085, 10.07, -0.145], [-0.085, -0.127, 10.116]], "fractional_positions": {"Ti": "0.9742 0.9980 0.9962; 0.7764 0.5054 0.7399", "Hf": "0.9834 0.9895 0.4998; 0.0148 0.7630 0.7534; 0.0169 0.7590 0.2456; 0.9789 0.4887 0.9962; 0.9880 0.4913 0.4994; 0.0124 0.2564 0.7454; 0.0150 0.2559 0.2483; 0.7660 0.9923 0.7515; 0.7683 0.9958 0.2469; 0.7370 0.7554 0.9993; 0.7341 0.7603 0.4990; 0.7690 0.4929 0.2528; 0.7305 0.2608 0.9977; 0.7367 0.2619 0.5062; 0.4855 0.9878 0.0012; 0.4848 0.9903 0.5013; 0.5125 0.7536 0.7464; 0.5168 0.7548 0.2485; 0.4810 0.4873 0.0039; 0.4844 0.4903 0.5030; 0.5142 0.2568 0.7498; 0.5183 0.2572 0.2526; 0.2661 0.9934 0.7543; 0.2683 0.9916 0.2518; 0.2337 0.7575 0.0038; 0.2333 0.7581 0.5023; 0.2641 0.4947 0.7520; 0.2659 0.4906 0.2512; 0.2336 0.2529 0.9994; 0.2361 0.2564 0.5010", "O": "0.8605 0.8567 0.8723; 0.8850 0.8574 0.6235; 0.8618 0.8577 0.3707; 0.8932 0.8640 0.1183; 0.9309 0.5938 0.8213; 0.8180 0.5920 0.5761; 0.9346 0.5937 0.3267; 0.8195 0.5940 0.0779; 0.8497 0.3667 0.8673; 0.8897 0.3618 0.6231; 0.8653 0.3559 0.3734; 0.8856 0.3540 0.1211; 0.9325 0.0935 0.8324; 0.8222 0.0964 0.5802; 0.9343 0.0924 0.3254; 0.8188 0.0901 0.0675; 0.6119 0.8840 0.8750; 0.6352 0.8955 0.6247; 0.6141 0.8927 0.3756; 0.6400 0.8894 0.1242; 0.6863 0.6436 0.8164; 0.5690 0.6614 0.5697; 0.6828 0.6567 0.3227; 0.5701 0.6566 0.0707; 0.5988 0.3785 0.8885; 0.6431 0.3988 0.6384; 0.6164 0.3932 0.3839; 0.6354 0.3934 0.1316; 0.6795 0.1531 0.8233; 0.5710 0.1618 0.5719; 0.6854 0.1588 0.3249; 0.5714 0.1541 0.0787; 0.3596 0.8567 0.8764; 0.3857 0.8582 0.6277; 0.3633 0.8560 0.3767; 0.3908 0.8574 0.1267; 0.4330 0.5918 0.8263; 0.3196 0.5939 0.5760; 0.4343 0.5898 0.3246; 0.3163 0.5911 0.0764; 0.3530 0.3593 0.8767; 0.3873 0.3589 0.6275; 0.3639 0.3568 0.3770; 0.3856 0.3533 0.1274; 0.4328 0.0930 0.8281; 0.3198 0.0922 0.5753; 0.4352 0.0925 0.3266; 0.3176 0.0889 0.0724; 0.1065 0.8987 0.8862; 0.1341 0.8947 0.6303; 0.1138 0.8925 0.3801; 0.1436 0.8829 0.1340; 0.1793 0.6605 0.8232; 0.0691 0.6596 0.5757; 0.1820 0.6558 0.3246; 0.0682 0.6530 0.0723; 0.1060 0.3910 0.8743; 0.1374 0.3929 0.6244; 0.1148 0.3920 0.3751; 0.1348 0.3844 0.1241; 0.1806 0.1594 0.8183; 0.0698 0.1583 0.5709; 0.1826 0.1579 0.3199; 0.0647 0.1419 0.0697"}}, "notes_on_the_results": {"doubts": ["In every method the tetragonal cell has distorted with the cell's own period, and only 33 to 47% of the Hf and Zr that could have eight bonds keep them. That can halve its permittivity."]}, "run_times": ["one phase's search with PET-MAD, and its r²SCAN+rVV10 relaxations in our DFT code, 3 runs (96 atoms): 227 to 421 s each on 4 vCPUs (AMD EPYC).", "one phase's search with PET-MAD, and its r²SCAN+rVV10 relaxations in our DFT code, 3 runs (96 atoms): 167 to 474 s each on 8 vCPUs (AMD EPYC).", "one phase's r²SCAN+rVV10 relaxations in our DFT code as a clamped film, with starts and steps from PET-MAD, 3 runs (96 atoms): 229 to 1,518 s each on 8 vCPUs (AMD EPYC, Intel Xeon).", "r²SCAN+rVV10 relaxations and responses to fields and strains, for 3 phases, in our DFT code (96 atoms): 6,504 s on 16 vCPUs (Intel Xeon).", "the phases relaxed again in r²SCAN, in our DFT code, with steps from PET-MAD (96 atoms): 184 s on 8 vCPUs (AMD EPYC).", "r²SCAN relaxations and responses to fields and strains, for 3 phases, in our DFT code (96 atoms): 2,667 s on 16 vCPUs (Intel Xeon).", "the phases relaxed again in PBEsol, in our DFT code, with steps from PET-MAD (96 atoms): 212 s on 8 vCPUs (Intel Xeon).", "PBEsol relaxations and responses to fields and strains, for 3 phases, in our DFT code (96 atoms): 1,196 s on 16 vCPUs (AMD EPYC).", "the phases relaxed again in LDA, in our DFT code, with steps from PET-MAD (96 atoms): 185 s on 8 vCPUs (AMD EPYC).", "LDA relaxations and responses to fields and strains, for 3 phases, in our DFT code (96 atoms): 3,370 s on 16 vCPUs (Intel Xeon).", "HSE06 single points in our DFT code, with a search for lower electronic states (96 atoms): 2,579 s on 16 vCPUs (Intel Xeon)."]}